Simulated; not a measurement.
{"material": "amorphous SiO₂/largely crystalline HfO₂ with an oxide layer of 50% Gd and 50% Ge", "family": "dipole layers between amorphous silica and largely crystalline hafnia", "design": {"dopant": "Ge", "codopant": "Gd", "share": 50}, "added_cations_1e14_per_cm2": {"Gd": 3.63, "Ge": 3.63}, "method": "Learned potentials made this structure. NEP89 quenched the two films, and PET-MAD relaxed them, and then, with every mass set to 25 u, melted the middle of the stack at 5000 K, held it at 3200 K for 4.5 ps, cooled it to 1400 K in 9 ps and then to 100 K, and relaxed it. r²SCAN in VASP at 420 eV (PAW, Γ point, dipole correction) then relaxed it for up to 12 steps, towards 0.12 eV/Å. Atoms tagged 0 stayed where the potentials put them, and those tagged 2 moved as one body. A threshold shift is the vacuum step of a blank, which is the same stack with a layer of HfO₂, less this stack's. The learned potential is poor for open 4f shells, so it melted Y in place of Gd, and only the DFT relaxation tells the two apart. There Gd is trivalent, with its 4f electrons held in the core, so their levels are left out of the gap. Our DFT code has no PAW file of Eu, Gd or Yb with 4f in the core, so VASP calculated these cells. The undoped ones are our DFT code's.", "check_against_measurements": "This method missed its check: for six elements, differences between mean shifts were 0.32 V off, where 0.25 was allowed and predicting no change gives 0.44. That supports a large change's direction, and not its size. The other quantities are unchecked. Measured with Gd alone, in other stacks: about −0.35 V from a cap of unknown dose, though +0.11 V without the gate's silicon overlayer (Caraveo-Frescas et al., Applied Physics Letters, 2012). No measured shift was compared for Ge.", "limits": "There is no silicon channel, gate metal or fixed charge, and the layer was put at the interface by hand. The potentials have no explicit long-range electrostatics. PET-MAD's energies favour large dipoles more than r²SCAN's do, so it probably exaggerates differences between layers. The slab's free faces can set its gap. The melt's height is fixed by an assumed volume for each oxide, which the added thickness mostly repeats.", "note": "This is one small glass. Its step scatters from glass to glass by 0.6 to 1.2 V, depending on the layer, so only the mean of many is a prediction. A state's shares are of its weight inside VASP's PAW spheres, and another division would give other shares.", "zero_of_the_shifts": "The blank only adds HfO₂ to HfO₂, which should shift nothing, yet its vacuum step lies 0.26 ± 0.05 V from that of the stack with no layer, for an unknown cause. So the zero of these shifts is unsure by about that much, and those from the blank were mostly more negative than the measured ones.", "threshold_shift_of_all_cells_V": {"mean": -0.28, "standard_error": 0.069, "cells": 125, "mean_from_the_stack_with_no_layer": -0.024}, "r2SCAN": {"vacuum_step_hafnia_less_silica_eV": -1.474, "slab_gap_eV": 3.699, "highest_filled_state_shares": {"O": 0.96, "Si": 0.0, "Hf": 0.04, "Ge": 0.0, "Gd": 0.0}, "lowest_empty_state_shares": {"O": 0.35, "Si": 0.0, "Hf": 0.34, "Ge": 0.21, "Gd": 0.1}, "threshold_shift_V": 0.458, "largest_force_left_eV_per_angstrom": 0.271, "dopants": {"Gd": {"effective_coordination_number": 5.04, "oxygen_bond_angstrom": 2.281, "share_of_its_oxygens_on_Si": 0.55, "share_of_its_oxygens_on_Hf": 0.27}, "Ge": {"effective_coordination_number": 3.93, "oxygen_bond_angstrom": 1.757, "share_of_its_oxygens_on_Si": 0.0, "share_of_its_oxygens_on_Hf": 0.64}}, "Si_O_Si_bridges": 44, "oxygens_on_one_Si": 8, "O_O_bonds": 0}, "structure_from_the_learned_potentials": {"cell_angstrom": [10.5, 10.5, 29.0], "elements": "O Si O O O Si Si Si Si O O Si O O O O Si O O O O O O Si O Si O O O O O Si O O O O Si O O Si O O Si O Si Si O O O Si Si Si Si O Si Si O Si O O O Si Si O O O O O O O O O O Hf O O O Hf Hf Hf O O O Hf O O O O Hf Hf Hf Hf O Hf Hf O O O O O Hf Hf O O O Hf Hf Hf O O O O O O O Hf O O O O O O O Hf O O Hf Hf Hf O O Hf O O O O Hf O O O O O O Hf Ge O O O O O Gd O Gd Gd O O O Ge Ge Ge O O O O O Gd", "tags": "1001110111111100000110001101011101111010101110000101000111010000011100012222111221212111111121221122212122212222111211122112121221112211221122121111111111111111111111", "positions_angstrom": [[3.604, 1.286, 11.878], [4.524, 10.298, 5.7], [1.972, 4.996, 6.246], [3.231, 0.054, 9.572], [1.819, 4.799, 10.562], [4.134, 2.853, 12.023], [3.104, 3.962, 6.816], [8.732, 5.749, 11.296], [5.871, 9.465, 10.834], [0.83, 7.879, 12.707], [8.254, 6.674, 12.551], [0.73, 9.017, 11.59], [5.813, 0.584, 10.811], [7.213, 2.757, 10.108], [4.598, 0.019, 7.338], [3.506, 0.895, 5.037], [0.924, 6.164, 6.711], [7.426, 4.479, 6.093], [9.435, 8.549, 8.41], [2.594, 9.158, 14.368], [7.388, 9.126, 11.261], [1.912, 10.171, 6.642], [0.801, 6.593, 8.28], [9.848, 1.529, 6.044], [0.441, 1.692, 13.774], [7.055, 6.487, 13.596], [3.828, 8.836, 5.476], [7.996, 1.137, 12.012], [4.62, 3.964, 6.149], [9.536, 4.464, 11.77], [4.03, 6.222, 10.528], [10.412, 7.536, 9.236], [3.237, 8.404, 7.994], [5.741, 2.682, 12.391], [5.639, 6.362, 12.768], [3.01, 3.336, 13.063], [2.478, 0.731, 10.819], [7.57, 10.186, 7.293], [7.244, 5.23, 14.529], [2.565, 8.672, 6.52], [9.858, 9.798, 11.828], [9.697, 3.078, 6.451], [6.693, 1.868, 11.339], [4.866, 8.595, 11.839], [4.408, 6.95, 11.902], [2.15, 1.126, 5.92], [9.974, 0.565, 7.357], [9.91, 5.659, 6.327], [6.497, 2.114, 6.68], [3.262, 4.811, 9.917], [7.138, 0.727, 6.11], [8.513, 10.319, 11.19], [8.919, 4.444, 6.799], [8.658, 4.427, 8.417], [4.135, 9.626, 8.623], [7.325, 4.19, 9.348], [5.412, 8.987, 9.372], [1.951, 7.74, 13.852], [6.092, 4.233, 8.295], [0.925, 8.48, 10.089], [2.488, 2.455, 6.816], [8.942, 10.105, 8.175], [6.124, 3.7, 6.752], [1.508, 7.546, 6.037], [8.492, 1.073, 5.265], [7.356, 5.337, 10.477], [8.706, 0.237, 9.642], [9.555, 6.722, 10.3], [3.309, 4.565, 8.281], [6.03, 0.002, 5.164], [0.724, 1.404, 5.187], [4.167, 3.606, 10.589], [3.608, 2.713, 22.145], [5.359, 3.83, 22.427], [0.112, 5.24, 21.945], [5.352, 5.2, 23.896], [8.956, 8.213, 20.307], [6.942, 2.396, 19.875], [9.778, 0.742, 15.093], [7.111, 1.247, 23.536], [7.109, 10.49, 21.954], [8.107, 5.752, 19.086], [1.858, 10.45, 23.908], [3.567, 2.112, 19.969], [7.106, 7.964, 22.137], [7.074, 8.3, 18.143], [2.02, 3.514, 20.31], [8.695, 3.321, 20.39], [0.378, 7.774, 19.697], [1.748, 9.997, 17.819], [9.27, 4.109, 18.646], [0.351, 6.219, 16.613], [3.597, 5.24, 21.945], [8.056, 8.72, 16.063], [8.862, 3.828, 22.429], [8.855, 5.203, 23.896], [4.055, 6.28, 18.645], [3.837, 9.235, 18.244], [8.864, 10.451, 23.906], [5.359, 10.451, 23.909], [5.356, 9.081, 22.436], [3.54, 7.928, 19.811], [3.606, 10.489, 21.952], [1.9, 9.032, 20.26], [0.111, 2.713, 22.147], [3.602, 6.492, 23.53], [1.859, 3.831, 22.433], [2.313, 5.018, 19.103], [0.11, 10.491, 21.948], [0.105, 7.965, 22.14], [5.362, 2.393, 23.956], [1.851, 7.644, 23.96], [2.031, 6.6, 20.288], [5.467, 8.544, 20.211], [5.636, 2.254, 16.441], [3.61, 1.244, 23.536], [10.469, 9.86, 18.848], [9.352, 7.456, 16.679], [2.316, 5.316, 16.996], [1.862, 2.393, 23.963], [5.357, 7.641, 23.958], [2.949, 2.213, 15.828], [3.626, 3.399, 18.347], [7.104, 6.494, 23.525], [4.887, 4.674, 16.3], [7.102, 5.239, 21.941], [5.781, 9.853, 18.458], [8.857, 9.081, 22.432], [0.111, 1.242, 23.536], [9.935, 2.157, 18.216], [1.358, 1.809, 10.56], [7.327, 7.268, 19.876], [7.113, 2.714, 22.142], [8.852, 7.643, 23.957], [9.516, 4.614, 16.596], [5.296, 3.401, 20.377], [1.855, 9.081, 22.433], [3.604, 7.964, 22.146], [4.997, 0.426, 14.221], [2.416, 0.971, 18.89], [1.856, 5.201, 23.907], [8.86, 2.394, 23.963], [7.681, 0.516, 19.216], [0.105, 6.495, 23.53], [9.265, 0.58, 18.441], [1.309, 6.788, 14.969], [0.34, 5.552, 18.722], [6.888, 7.838, 14.557], [1.328, 7.867, 17.887], [1.937, 10.059, 11.84], [4.788, 8.698, 14.356], [7.768, 1.745, 15.037], [0.888, 3.439, 11.911], [7.406, 3.836, 16.002], [5.259, 1.044, 19.395], [3.279, 7.067, 13.092], [8.789, 0.01, 16.849], [3.93, 6.07, 16.834], [6.188, 0.988, 15.341], [4.079, 3.108, 16.678], [7.396, 3.324, 18.165], [6.193, 10.001, 16.369], [4.309, 7.463, 16.001], [9.051, 9.564, 14.545], [0.98, 0.202, 16.132], [2.497, 1.036, 14.112]]}, "structure_after_r2SCAN": {"cell_angstrom": [10.5, 10.5, 29.0], "elements": "O Si O O O Si Si Si Si O O Si O O O O Si O O O O O O Si O Si O O O O O Si O O O O Si O O Si O O Si O Si Si O O O Si Si Si Si O Si Si O Si O O O Si Si O O O O O O O O O O Hf O O O Hf Hf Hf O O O Hf O O O O Hf Hf Hf Hf O Hf Hf O O O O O Hf Hf O O O Hf Hf Hf O O O O O O O Hf O O O O O O O Hf O O Hf Hf Hf O O Hf O O O O Hf O O O O O O Hf Ge O O O O O Gd O Gd Gd O O O Ge Ge Ge O O O O O Gd", "tags": "1001110111111100000110001101011101111010101110000101000111010000011100012222111221212111111121221122212122212222111211122112121221112211221122121111111111111111111111", "positions_angstrom": [[3.674, 1.228, 11.912], [4.524, 10.298, 5.7], [1.972, 4.996, 6.246], [3.254, 0.032, 9.602], [1.909, 4.81, 10.625], [4.2, 2.805, 12.017], [3.104, 3.962, 6.816], [8.765, 5.719, 11.272], [5.91, 9.444, 10.783], [0.904, 7.838, 12.749], [8.346, 6.668, 12.524], [0.765, 8.971, 11.628], [5.857, 0.562, 10.776], [7.259, 2.728, 10.078], [4.598, 0.019, 7.338], [3.506, 0.895, 5.037], [0.924, 6.164, 6.711], [7.426, 4.479, 6.093], [9.435, 8.549, 8.41], [2.772, 9.052, 14.367], [7.419, 9.101, 11.239], [1.912, 10.171, 6.642], [0.801, 6.593, 8.28], [9.848, 1.529, 6.044], [0.609, 1.608, 13.874], [7.214, 6.428, 13.626], [3.828, 8.836, 5.476], [8.032, 1.102, 12.007], [4.62, 3.964, 6.149], [9.586, 4.449, 11.748], [4.196, 6.12, 10.525], [10.413, 7.534, 9.232], [3.237, 8.404, 7.994], [5.807, 2.657, 12.364], [5.74, 6.471, 12.867], [3.129, 3.309, 13.091], [2.521, 0.688, 10.869], [7.57, 10.186, 7.293], [7.401, 5.082, 14.423], [2.565, 8.672, 6.52], [9.884, 9.743, 11.858], [9.697, 3.078, 6.451], [6.746, 1.837, 11.312], [4.904, 8.558, 11.768], [4.513, 6.908, 11.879], [2.15, 1.126, 5.92], [9.974, 0.565, 7.357], [9.91, 5.659, 6.327], [6.497, 2.114, 6.68], [3.328, 4.767, 9.92], [7.138, 0.727, 6.11], [8.558, 10.284, 11.196], [8.919, 4.444, 6.799], [8.658, 4.427, 8.417], [4.135, 9.626, 8.623], [7.331, 4.174, 9.343], [5.442, 8.98, 9.321], [2.079, 7.667, 13.84], [6.092, 4.233, 8.295], [0.925, 8.446, 10.118], [2.488, 2.455, 6.816], [8.942, 10.105, 8.175], [6.124, 3.7, 6.752], [1.508, 7.546, 6.037], [8.492, 1.073, 5.265], [7.362, 5.296, 10.503], [8.747, 0.22, 9.653], [9.538, 6.693, 10.252], [3.309, 4.565, 8.281], [6.03, 0.002, 5.164], [0.724, 1.404, 5.187], [4.189, 3.508, 10.555], [3.956, 2.581, 22.149], [5.706, 3.698, 22.43], [0.459, 5.108, 21.948], [5.699, 5.068, 23.899], [9.294, 8.112, 20.321], [7.274, 2.296, 19.891], [10.026, 0.618, 15.213], [7.459, 1.114, 23.539], [7.457, 10.358, 21.958], [8.442, 5.667, 19.13], [2.205, 10.318, 23.911], [3.908, 2.031, 19.973], [7.453, 7.832, 22.14], [7.385, 8.205, 18.185], [2.363, 3.409, 20.334], [9.053, 3.192, 20.394], [0.702, 7.654, 19.724], [2.071, 9.894, 17.878], [9.565, 4.018, 18.66], [0.636, 6.131, 16.648], [3.944, 5.108, 21.948], [8.319, 8.59, 16.129], [9.21, 3.696, 22.433], [9.203, 5.071, 23.9], [4.357, 6.188, 18.657], [4.15, 9.113, 18.299], [9.211, 10.319, 23.91], [5.706, 10.319, 23.913], [5.704, 8.949, 22.44], [3.876, 7.805, 19.846], [3.953, 10.357, 21.956], [2.239, 8.904, 20.268], [0.458, 2.581, 22.15], [3.95, 6.36, 23.534], [2.207, 3.699, 22.436], [2.607, 4.912, 19.118], [0.458, 10.359, 21.952], [0.452, 7.833, 22.143], [5.71, 2.261, 23.959], [2.199, 7.512, 23.963], [2.355, 6.488, 20.291], [5.799, 8.441, 20.244], [5.93, 2.172, 16.454], [3.958, 1.112, 23.539], [10.819, 9.794, 18.919], [9.613, 7.321, 16.707], [2.592, 5.223, 17.019], [2.209, 2.261, 23.967], [5.704, 7.509, 23.961], [3.23, 2.153, 15.852], [3.948, 3.324, 18.372], [7.451, 6.362, 23.529], [5.178, 4.604, 16.305], [7.449, 5.107, 21.944], [6.082, 9.753, 18.505], [9.204, 8.949, 22.436], [0.458, 1.11, 23.54], [10.204, 2.07, 18.144], [1.416, 1.783, 10.624], [7.657, 7.182, 19.902], [7.46, 2.582, 22.146], [9.2, 7.511, 23.96], [9.816, 4.521, 16.621], [5.632, 3.29, 20.402], [2.202, 8.949, 22.437], [3.952, 7.832, 22.149], [5.283, 0.312, 14.245], [2.782, 0.88, 18.886], [2.203, 5.069, 23.91], [9.208, 2.262, 23.966], [8.0, 0.425, 19.265], [0.452, 6.363, 23.533], [9.588, 0.481, 18.49], [1.507, 6.677, 14.965], [0.64, 5.439, 18.756], [7.128, 7.709, 14.67], [1.585, 7.764, 17.902], [1.978, 10.009, 11.87], [4.997, 8.572, 14.302], [8.055, 1.612, 15.108], [0.948, 3.414, 11.977], [7.718, 3.766, 15.994], [5.582, 0.961, 19.396], [3.347, 6.979, 13.017], [9.088, -0.164, 16.936], [4.203, 5.983, 16.847], [6.462, 0.862, 15.387], [4.38, 3.036, 16.691], [7.687, 3.262, 18.211], [6.479, 9.911, 16.451], [4.501, 7.393, 16.002], [9.314, 9.454, 14.627], [1.285, 0.099, 16.196], [2.678, 0.953, 14.162]]}, "run_times": ["melt and quench of 2 cells with the learned potential PET-MAD, 64 runs (166 atoms): 2,104 to 4,694 s each on 4 vCPUs (AMD EPYC, Intel Xeon).", "r²SCAN relaxation in VASP, 128 runs (166 atoms): 551 to 18,823 s each on 16 vCPUs (AMD EPYC, Intel Xeon).", "HSE06 single point in VASP, 4 runs (166 atoms): 1,430 to 2,333 s each on 16 vCPUs (AMD EPYC, Intel Xeon)."]}